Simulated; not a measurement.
{"formula": "SrGa2", "space_group": "Imma", "property": "optical response and colour of a metal", "method": {"name": "r²SCAN", "program": "dft", "known_error": "In our tests on 21 metals, its reflectance near 633 nm missed the measured one by 4 percentage points in the median, but by 19 to 28 in copper, TiN and AuAl₂, and in an earlier test by 38 in VN."}, "notes": ["The spectrum is that of independent particles, without local fields or spin–orbit coupling. The free electrons' damping isn't calculated, but taken as 0.1 eV. The transitions between bands are smeared by 0.1 eV, and their lifetimes, which would smooth peaks and dips, are left out.", "A reflectance is a flat surface's at normal incidence, and the colour is that of its mirror reflection in daylight. They and ε are means over polarisations. The film is free-standing and has that mean ε, and the sunlight is AM1.5G. The sphere is far smaller than the wavelength, and a value for a range is a mean over photon energy.", "The lowest plasmon is taken as the first energy at which ε₁ rises through zero with an ε₂ under 2, or under 5 if that zero is sharp. The strongest peak of energy loss can lie far higher. Over 8 eV ε₁ often grazes zero, so the plasmon can be many eV wide, and another zero could have counted. Its energy hasn't been tested against measurement."], "caution": "The crystal's structure or ground state is in some doubt; see the notes after the results.", "values": {"unscreened_plasma_energy_of_free_electrons_eV": 2.68, "least_unscreened_plasma_energy_over_polarisations_eV": 2.29, "polarisation_of_plasmon_and_onset": "along a", "lowest_plasmon_eV": 12.42, "interband_onset_eV": null, "reflectance_percent": {"450 nm": 62, "550 nm": 58, "633 nm": 54, "650 nm": 54}, "permittivity_at_633_nm": {"ε1": 10, "ε2": 26}, "interband_ε2": {"0.5 eV": 25, "0.75 eV": 24, "1 eV": 23, "1.25 eV": 25, "1.5 eV": 28, "2 eV": 26, "3 eV": 20, "5 eV": 4.2}, "colour_CIELAB": {"L*": 81, "a*": -3, "b*": -4, "C*": 5}, "sunlight_absorbed_by_an_opaque_piece_percent": 43, "daylight_through_a_10_nm_film_percent": 13, "width_of_hyperbolic_range_eV": 0.0, "absorption_of_a_small_sphere_in_water_um2_per_um3": {"400 to 700 nm": 9.7, "700 to 1350 nm": 3.4}, "mean_interband_ε2_from_800_to_2500_nm": 25}, "structure": {"cell": {"a": 4.71, "b": 7.738, "c": 7.711}, "sites": [["Sr", "4e", 0, 0.25, 0.0476], ["Ga", "8h", 0, 0.069, 0.6604]], "relaxed_in": "r²SCAN", "starting_structure": "a calculated one from the Alexandria database"}, "ground_state": {"method": "r²SCAN", "program": "dft", "energy_above_hull_meV_per_atom": 49, "magnetic_order": "none"}, "notes_on_the_results": {"notes": ["The free electrons' plasma energy is 2.68 eV (3.3 along a, 2.3 along b and 2.4 along c). The plasmon is given for light polarised along a, where the crystal conducts best. That polarisation's ε₁ first rises through zero at 0.49 eV, but with an ε₂ of 53 that is too damped to count as a plasmon. The lowest zero that is sharp, or has little loss, is the plasmon at 12.42 eV.", "Up to 8 eV, the mean ε₂ of the transitions between bands has a local peak of 35 at 2.4 eV. For light polarised along a, the ε₂ of the transitions between bands is already over 1 at 0.3 eV, the lowest energy that is looked at, so no onset is given. A clear window, in which it stays under 1 just above the plasmon, is looked for only where the plasmon lies under 5 eV.", "At 633 nm, depending on the polarisation, it reflects 53% along a, 56% along b and 53% along c, a contrast of 3 points.", "The absorption of a small sphere of it in water has no strong, clear peak between 0.5 and 5 eV, but rises to 119 μm² per μm³ by 5 eV. The sphere's plasmon needs ε₁ near −3.5 and a small ε₂.", "From 0.34 eV to 0.48 eV, ε₁ is negative for one polarisation and positive for another, and that is the widest of several such stretches. But to count as hyperbolic it has to be larger in size than ε₂ in both, and no such range is 0.05 eV wide. Within that stretch it comes nearest at 0.38 eV, where ε is −15 + 57i along a, −6.0 + 18i along b and 8.7 + 25i along c.", "The remaining notes are on the crystal's structure and ground state.", "The crystal lies 49 meV per atom above another structure of this formula, one from the Materials Project in space group P6/mmm."]}, "run_times": {"this_property": ["r²SCAN single point with independent-particle optics (6 atoms, 500 k-points, 250-point k-mesh for the optics, 87 bands, k·p interpolation between the k-points): 84 s on 4 vCPUs (Intel Xeon)."]}}